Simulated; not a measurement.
{"property": "capture of carriers at a defect's level", "host": "Hf₀.₅Zr₀.₅O₂ in hafnia's polar orthorhombic form, with Hf and Zr in alternate (001) planes", "formula": "HfZrO4", "space_group": "Pc", "defect": "C on a site of O next to Mg on a site of Hf", "symbol": "C_O–Mg_Hf", "level": "(-1/-2)", "lies_on": "site 2 of O's 4 kinds (2 Hf and 1 Zr at a mean 2.11 Å in the crystal)", "series": ["Capture at the levels of C_O–Mg_Hf in Hf₀.₅Zr₀.₅O₂ in hafnia's polar orthorhombic form, with Hf and Zr in alternate (001) planes", "Capture at the (-1/-2) level of C_O in Hf₀.₅Zr₀.₅O₂ in hafnia's polar orthorhombic form, with Hf and Zr in alternate (001) planes, alone and with a neighbouring defect", "Capture at the (-1/-2) level of Mg_Hf in Hf₀.₅Zr₀.₅O₂ in hafnia's polar orthorhombic form, with Hf and Zr in alternate (001) planes, alone and with a neighbouring defect"], "method": "Every value is calculated by DFT, and not measured, in our plane-wave PAW DFT code. Each is under its method's name: the screened hybrid HSE06; DD-r²SCAN, which is r²SCAN with a share of 1/ε∞ = 0.205 of unscreened exact exchange; the middle-range hybrid HISS; or plain r²SCAN, whose gap is too narrow. The cell has 144 sites, on r²SCAN's lattice, with one mean-value k-point and smooth cutoffs centred on 510 eV (HSE06 and HISS) and 540 eV (DD-r²SCAN and r²SCAN). Each charge's start came from a search of many sites, shapes and spins in r²SCAN and HSE06, on an earlier build. HSE06 relaxed those starts. To find two states that a downhill path joins, one charge's structure is then given the other charge and relaxed. Each method relaxed both states at those spins, and followed each along the line through the minima, with closed shells kept unpolarised. Lower electronic states were searched for at both minima's structures, and not at the other points. The points take a looser SCF tolerance than the default, which moved a test's energy by under 0.2 meV. Where the carrier leaves its orbital on the defect, the difference of the two curves is extended as a straight line. Levels have Kumagai and Oba's correction (Phys. Rev. B 89, 195205), and count from that method's own band edges. The ions beyond the cell are added, as a second vibration that a point charge displaces, to the relaxation energies, Huang–Rhys factors, light, barriers and cross-sections. Cross-sections follow Alkauskas, Yan and Van de Walle (Phys. Rev. B 90, 075202), on each method's anharmonic curves. All take HSE06's electron–phonon coupling with the bands within 26 meV of the edge, uncorrected for the cell's charge, and a point charge's Sommerfeld factor at HSE06's harmonic mean mass. That analysis is by our own code. There is no spin–orbit coupling, dispersion term, vibrational entropy or narrowing of the gap by vibrations.", "lab_check": {"result": "This kind missed most of the marks that were set before it was compared with measurements. Only its levels passed. The figures are HSE06's, mostly for Si, Ge and GaN, and no gate oxide or silicon nitride was checked.", "levels": "Passed in HSE06 and DD-r²SCAN, and missed in the other two. 55 of 57 were found, and missed by 0.13 eV on average (10% of the gap), and by up to 0.67. DD-r²SCAN's missed by 0.13, HISS's by 0.18 and r²SCAN's by 0.28. Differences within a host missed by 0.14 eV, which is 90% of their mean size, though those over 0.2 eV had the right sign in 93% of pairs. The only three in oxides (Ga₂O₃ and ZnO) were all about 0.4 eV too shallow (34 to 71% of their depth). HSE06's gaps of GaN and AlN are 8% too narrow, and the other hybrids' 5 to 16% too wide. Oxides' gaps may be further off.", "relaxation_energies": "Missed. 20 were too large by 0.17 eV on average (53% of the measured mean), as an offset and not a factor, and the other hybrids' were larger still. In GaN about 0.07 eV of that comes from how the measured ones are defined. Changes within a host were good to 28%, and those over 0.1 eV had the right sign in 96% of pairs. Ten phonon energies were 37% too low, largely as they leave out the ions beyond the cell.", "light": "Missed. All 16 energies were too low, by 0.45 eV on average (17%; DD-r²SCAN's missed by 12% and HISS's by 11%) and by up to 1.3 in ZnO, though changes over 0.2 eV within a host all had the right sign. Ten widths in GaN were within 11% on average, but their order was unreliable.", "cross_sections": "Missed badly. 30 of 44 got a value. The 16 that release under three times their relaxation energy were off by a median factor of 10, and by up to 10⁵. The other 14 were off by a median factor of about 6,000, and by up to 10¹⁰ or more, nearly all too low, as were all 7 at attractive centres.", "barriers": "Missed. The cross-sections' own had a value for only 11, which missed by 0.02 eV on average, or as much as their size. Of the 16 classical barriers on the curves, 8 were under 0.1 eV, and the rest were 0.12 to 2.3 eV. So a high barrier or a small cross-section here doesn't show that the real capture is slow."}, "known_error": "A random sample, of 69 levels of 25 defects, was repeated in HSE06 in a cell about twice as large, at one k-point. In gaps over 2 eV the levels moved by 0.3% of the gap on average, the relaxation energies by 1.5% of their mean and the barriers by 5% of theirs. In narrower gaps those were 1.3%, 7% and 27%, the last mostly in a few cases. Cross-sections typically moved under twofold, but at worst by over 10⁵ (in Ge). By the later, fuller set of those repeats, about one in nine distances between the minima, and one in seven Huang–Rhys factors, moved by 10% or more. Searching 26 crossings in all coordinates changed their barriers by about 20% of their mean, and lowered 5 by over 0.1 eV. In a small cell, VASP's HSE06 repeated 172 sums of the two relaxation energies to 0.3% of their mean in the wider gaps, and to 0.5% in the narrower. In one more it ended in another electronic state, and was 55% higher. A barrier that rests on an extended curve is rough. Searching 61 defects again, with three times the random moves, found a lower state at 7 of their 183 stable charges (4%).", "definitions": "Q is the mass-weighted distance along the straight line from the higher charge's minimum (x = 0) to the lower's (x = 1). A charge's relaxation energy is its energy at the other's structure above its own minimum. Its phonon energy is from the cell's curvature along Q about that minimum, and its Huang–Rhys factor counts the phonons in its relaxation. A barrier on the curves is the least classical energy at which the two states meet, with the carrier at its band's edge. Tunnelling or a crossing off the line can make a real activation energy far lower, and a repulsive centre's field adds to it. Marcus's is (released − λ)²/4λ, for the mean relaxation energy λ, where the two are within twofold. A capture is inverted if it releases more than the final charge's relaxation energy. Light's energies are vertical ones, between the level and that band's edge. They're given where they lie in the gap and both charges keep the carrier on the defect, and don't show that it glows. A width is at half height, for a Gaussian. It takes one vibration along the line for all those in the cell, and so is narrower than they would give wherever soft and stiff ones both take part. A cross-section is for direct capture by many phonons alone, into one final structure, and is the coefficient over √(3kT/m), with the density-of-states mass. It leaves out capture through excited or hydrogen-like states, other vibrations, Auger capture and light, so a real one can be far larger. The carrier is taken to be in its band, though many oxides trap holes by themselves. A host's atom between the sites, with an empty site beside it, has sometimes just swung aside by about 1 Å, with its bonds whole. A small v is a vacancy.", "notes_with_values_in_HSE06_unless_they_name_another_method": ["In this host HSE06 traps a hole with no defect, about 0.35 eV from its band's edge. So a defect binds one only by as much as its level is deeper than that."], "band_gap_eV": {"HSE06": 5.62, "DD-r²SCAN": 6.33, "HISS": 6.49, "r²SCAN": 4.47}, "level_above_valence_band_eV": {"HSE06": 3.68, "DD-r²SCAN": 4.13, "HISS": 4.4, "r²SCAN": 2.94}, "distance_between_the_minima_u½Å": {"HSE06": 3.21, "DD-r²SCAN": 3.22, "HISS": 3.3, "r²SCAN": 3.25}, "longest_move_of_an_atom_Å": {"HSE06": 0.21, "DD-r²SCAN": 0.21, "HISS": 0.23, "r²SCAN": 0.22}, "part_of_each_relaxation_energy_from_ions_beyond_the_cell_eV": 0.29, "states": [{"charge": -1, "net_spin_μB": 1, "structure_in_HSE06": "One C lies 0.66 Å from a 3-fold site of O, with 1 O at 1.39 Å, 1 Hf at 2.21 Å, 2 Zr at 2.31 to 2.54 Å and 1 Mg at 2.32 Å. One Mg lies 0.34 Å from a 7-fold site of Hf, with 6 O at 1.96 to 2.44 Å and 1 C at 2.32 Å. Those two atoms are 2.32 Å apart. Of the host's other atoms, these have drawn apart: O–Hf from 2.14 to 3.01 Å.", "relaxation_energy_eV": {"HSE06": 1.21, "DD-r²SCAN": 1.25, "HISS": 1.31, "r²SCAN": 1.17}, "phonon_energy_meV": {"HSE06": 27, "DD-r²SCAN": 28, "HISS": 28, "r²SCAN": 26}, "Huang_Rhys_factor": {"HSE06": 38.0, "DD-r²SCAN": 38.0, "HISS": 40.0, "r²SCAN": 37.0}}, {"charge": -2, "net_spin_μB": 0, "structure_in_HSE06": "One C lies 0.71 Å from a 3-fold site of O, with 1 O at 1.50 Å, 2 Zr at 2.11 to 2.44 Å, 1 Hf at 2.19 Å and 1 Mg at 2.22 Å. One Mg lies on a 7-fold site of Hf, with 6 O at 1.99 to 2.43 Å and 1 C at 2.22 Å. Those two atoms are 2.22 Å apart.", "relaxation_energy_eV": {"HSE06": 1.13, "DD-r²SCAN": 1.17, "HISS": 1.23, "r²SCAN": 1.07}, "phonon_energy_meV": {"HSE06": 28, "DD-r²SCAN": 28, "HISS": 29, "r²SCAN": 27}, "Huang_Rhys_factor": {"HSE06": 34.0, "DD-r²SCAN": 34.0, "HISS": 36.0, "r²SCAN": 32.0}}], "electron_capture": {"reaction": "C_O–Mg_Hf(-1) + e⁻ → C_O–Mg_Hf(-2)", "centre": "repulsive", "energy_released_eV": {"HSE06": 1.93, "DD-r²SCAN": 2.2, "HISS": 2.1, "r²SCAN": 1.53}, "barrier_on_the_curves_eV": {"r²SCAN": 0.07}, "Marcus's_barrier_eV": {"HSE06": 0.12, "DD-r²SCAN": 0.2, "HISS": 0.13, "r²SCAN": 0.04}, "emitted_light_eV": {"HSE06": 0.8, "DD-r²SCAN": 1.03, "HISS": 0.87, "r²SCAN": 0.46}, "its_width_at_0_K_eV": {"HSE06": 0.48, "DD-r²SCAN": 0.49, "HISS": 0.5}, "absorbed_light_that_frees_the_carrier_eV": {"HSE06": 3.15, "DD-r²SCAN": 3.45, "HISS": 3.41, "r²SCAN": 2.7}, "doubts_on_the_cross_section": "With the coupling at C_O–Mg_Hf(-1) instead, HSE06 gives 2.2e-20 cm².", "direct_multiphonon_cross_section_at_300_K_cm²": {"HSE06": 1.1e-17, "DD-r²SCAN": 8.3e-19, "HISS": 7e-18, "r²SCAN": 1.7e-16}, "its_range_among_the_hybrids_in_decades": 1.1, "in_HSE06": {"coupling_eV_per_u½Å": 0.041, "coupling_taken_at": "C_O–Mg_Hf(-2)", "Sommerfeld_factor_at_300_K": 0.015, "coefficient_at_300_K_cm³_per_s": 9.2e-11, "cross_section_cm²": {"150 K": 1.2e-18, "450 K": 4.1e-17}, "its_activation_energy_near_300_K_eV": 0.09}}, "hole_capture": {"reaction": "C_O–Mg_Hf(-2) + h⁺ → C_O–Mg_Hf(-1)", "centre": "attractive", "energy_released_eV": {"HSE06": 3.68, "DD-r²SCAN": 4.13, "HISS": 4.4, "r²SCAN": 2.94}, "barrier_rests_on_an_extended_curve_in": "HSE06, DD-r²SCAN, HISS and r²SCAN", "Marcus's_barrier_eV": {"HSE06": 1.34, "DD-r²SCAN": 1.77, "HISS": 1.93, "r²SCAN": 0.74}, "emitted_light_eV": {"HSE06": 2.47, "DD-r²SCAN": 2.88, "HISS": 3.09, "r²SCAN": 1.77}, "its_width_at_0_K_eV": {"HSE06": 0.52, "DD-r²SCAN": 0.53, "HISS": 0.54, "r²SCAN": 0.51}, "absorbed_light_that_frees_the_carrier_eV": {"HSE06": 4.82, "DD-r²SCAN": 5.3, "HISS": 5.63, "r²SCAN": 4.0}, "doubts_on_the_cross_section": "In HSE06 the capture releases over three times its relaxation energy, where one vibration gives far too little, and other routes usually take over. An attractive centre often captures much faster through its hydrogen-like states.", "direct_multiphonon_cross_section_at_300_K_cm²": {"HSE06": "under 1e-24", "DD-r²SCAN": "under 1e-24", "HISS": "under 1e-24", "r²SCAN": 9.3e-21}, "in_HSE06": {"coupling_eV_per_u½Å": 0.016, "coupling_taken_at": "C_O–Mg_Hf(-1)", "Sommerfeld_factor_at_300_K": 18.0}}, "agreement_between_methods": {"the_level_lies": {"in the gap's upper half": "HSE06, DD-r²SCAN, HISS and r²SCAN"}, "the_lower_barrier_on_the_curves_is": {"the electron's": "HSE06, DD-r²SCAN, HISS and r²SCAN"}, "the_electron's_capture_is": {"inverted": "HSE06, DD-r²SCAN, HISS and r²SCAN"}, "the_hole's_capture_is": {"inverted": "HSE06, DD-r²SCAN, HISS and r²SCAN"}, "range_of_λ_among_the_hybrids_as_percent_of_its_mean": 8}, "atoms_in_HSE06": {"orbital_that_takes_the_carrier": "By Löwdin's projections at x = 0.5 and one k-point, which can make like atoms differ, it has 48% on C1 (mostly p), 12% on Zr1 (mostly d), 11% on O1 (mostly p) and 9% on Hf1 (mostly d), and 1% on the half of the atoms that is furthest from the defect.", "bonds_and_near_distances_that_change_most_Å_from_-1_to_-2": ["Zr1–O10 2.435 → 2.737", "O1–Hf2 3.015 → 2.756", "Zr1–C1 2.307 → 2.114", "O1–C1 1.391 → 1.498", "C1–Mg1 2.323 → 2.218", "Zr1–O9 2.130 → 2.226"], "columns": "atom | place at x = 0, in Å from the defect's middle | move to x = 1, in Å | moments at x = 0 and 1, in μB | Bader charges likewise", "nearest_atoms": ["C1 | 0.61 0.80 -0.58 | -0.06 -0.02 0.00 | 0.48 0.00 | -0.55 -1.04", "Mg1 | -0.61 -0.80 0.58 | 0.03 0.02 -0.07 | 0.03 0.00 | 1.76 1.76", "O1 | -0.78 0.89 -0.48 | -0.14 0.12 0.10 | 0.14 0.00 | -1.32 -1.27", "O2 | -2.04 -1.62 1.64 | 0.02 0.02 -0.02 | 0.00 0.00 | -1.43 -1.42", "O3 | 0.66 -2.00 1.66 | 0.01 0.01 -0.01 | 0.00 0.00 | -1.42 -1.42", "O4 | 0.47 -1.92 -0.93 | 0.00 -0.14 -0.01 | 0.04 0.00 | -1.43 -1.42", "O5 | -0.09 0.38 2.34 | 0.01 0.00 0.02 | 0.00 0.00 | -1.37 -1.37", "Hf1 | 2.06 2.18 0.37 | -0.07 -0.01 -0.04 | 0.09 0.00 | 2.66 2.64", "Zr1 | 1.59 -0.51 -2.21 | -0.11 0.08 0.17 | 0.07 0.00 | 2.63 2.52", "O6 | -2.27 -1.66 -0.99 | 0.01 0.00 -0.01 | 0.00 0.00 | -1.38 -1.38", "O7 | 0.41 3.28 -0.95 | -0.02 0.08 0.00 | 0.04 0.00 | -1.37 -1.37", "Zr2 | -0.80 2.09 -2.25 | 0.01 -0.01 0.08 | 0.04 0.00 | 2.68 2.65", "O8 | -0.06 0.45 -3.17 | -0.01 0.03 -0.01 | 0.00 0.00 | -1.35 -1.35", "O9 | 0.65 -1.92 -3.50 | -0.01 0.02 0.01 | 0.00 0.00 | -1.39 -1.40", "Hf2 | -3.35 2.18 0.41 | 0.05 -0.01 -0.02 | 0.00 0.00 | 2.75 2.75", "O10 | 3.32 -1.61 -3.52 | 0.07 -0.07 -0.04 | 0.00 0.00 | -1.38 -1.36"]}, "curves_in_HSE06": {"columns": "x | Q in u½Å | the cell's energy in eV above its own minimum, of C_O–Mg_Hf(-1) | of C_O–Mg_Hf(-2). Brackets mark a point that the curve leaves out, as one charge's electrons are changing their state there or before it, and a dash one that wasn't obtained.", "points": ["-1.62 | -5.20 | 2.632 | (4.971)", "-1.21 | -3.90 | 1.418 | 3.625", "-0.81 | -2.59 | 0.608 | 2.503", "-0.39 | -1.26 | 0.141 | 1.560", "0.00 | 0.00 | 0.000 | 0.848", "0.25 | 0.80 | 0.057 | 0.494", "0.50 | 1.61 | 0.230 | 0.227", "0.75 | 2.41 | 0.519 | 0.059", "1.00 | 3.21 | 0.928 | 0.000", "1.39 | 4.47 | 1.808 | 0.156", "1.76 | 5.65 | 2.926 | 0.619", "2.12 | 6.81 | (4.326) | 1.419", "2.48 | 7.98 | – | 2.620"]}, "host_crystal": {"primitive_cell_Å": ["0.0000 5.0511 0.0000", "-0.0077 0.0000 5.0781", "5.2654 0.0000 -0.0080"], "supercell_matrix": [[-2, 1, -1], [1, -2, -1], [-1, -2, 1]], "nearest_image_Å": 12.5, "means_over_directions_in_r²SCAN": {"optical_permittivity": 4.88, "static_permittivity": 23.6, "mean_longitudinal_optical_phonon_meV": 83}, "masses_of_one_band_and_valley_in_HSE06": {"electron": {"density_of_states": 1.8, "harmonic_mean": 1.8}, "hole": {"density_of_states": 2.5, "harmonic_mean": 1.7}}}, "run_times": ["HSE06 relaxation and search for lower electronic states in our DFT code, 3 runs (144 atoms): 38 to 45 s each on one H100.", "HSE06 in our DFT code: both charges' relaxations, the points of both curves, and the searches for lower electronic states (144 atoms): 325 s on one H100.", "HSE06 relaxation of the perfect supercell, and band edges in the primitive cell, in our DFT code (144 atoms): 24 s on one H200.", "HSE06 electron–phonon couplings with the band edges in our DFT code (144 atoms): 150 s on one H100.", "DD-r²SCAN in our DFT code: both charges' relaxations, the points of both curves, and the searches for lower electronic states (144 atoms): 280 s on one H100.", "DD-r²SCAN relaxation of the perfect supercell, and band edges in the primitive cell, in our DFT code (144 atoms): 24 s on one H200.", "HISS in our DFT code: both charges' relaxations, the points of both curves, and the searches for lower electronic states (144 atoms): 327 s on one H100.", "HISS relaxation of the perfect supercell, and band edges in the primitive cell, in our DFT code (144 atoms): 34 s on one H200.", "r²SCAN in our DFT code: both charges' relaxations, the points of both curves, and the searches for lower electronic states (144 atoms): 903 s on 32 vCPUs (Intel Xeon 6975P-C).", "r²SCAN relaxation of the perfect supercell, and band edges in the primitive cell, in our DFT code (144 atoms): 17 s on 32 vCPUs (AMD EPYC)."]}